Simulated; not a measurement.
{"formula": "Sr3ZrTi2O9", "space_group": "P-3m1", "property": "refractive index and optical absorption", "method": {"name": "r²SCAN by independent particles, moved to HSE06's gap, without excitons, local fields, phonons or spin–orbit coupling", "program": "dft", "known_error": "In our tests on 54 crystals with direct gaps over 1.2 eV, it missed the refractive index measured below the gap by 3% on average, while Abbe numbers were about a quarter too high, and absorption near the edge was often only half the measured."}, "notes": ["The onsets share the error of HSE06's gap. In our tests on 25 oxides of early transition metals to which it gave 2 to 4 eV, HSE06 missed the measured gap, mostly an edge of absorption, by 0.4 eV on average, and was usually too wide.", "Coordinates of k are in the reciprocal axes of the conventional cell.", "The remaining notes are on the crystal's structure and ground state.", "The gap in r²SCAN is typically 20 to 30% too narrow, by our tests."], "structure": {"cell": {"a": 5.631, "c": 6.918}, "sites": [["Sr", "1a", 0, 0, 0], ["Sr", "2d", "1/3", "2/3", 0.3235], ["Zr", "1b", 0, 0, 0.5], ["Ti", "2d", "1/3", "2/3", 0.8383], ["O", "3e", 0.5, 0, 0], ["O", "6i", 0.1715, 0.8285, 0.6751]], "relaxed_in": "r²SCAN", "starting_structure": "a calculated one from the Alexandria database"}, "values": {"refractive_index_at_long_wavelengths": 2.13, "electronic_permittivity": 4.53, "refractive_index_at_589_nm": 2.19, "birefringence_at_long_wavelengths": 0.001, "birefringence_at_589_nm": 0.0, "abbe_number": 23, "onset_of_direct_absorption_at_1_per_μm_eV": 4.11, "onset_above_band_gap_eV": 0.39, "onset_of_direct_absorption_at_10_per_μm_eV": 4.43, "direct_absorption_at_589_nm_per_μm": 0, "efficiency_of_an_ideal_solar_cell_0.5_μm_thick_by_direct_absorption_percent": 0.0}, "ground_state": {"method": "r²SCAN", "program": "dft", "energy_above_hull_meV_per_atom": 21, "magnetic_order": "none"}, "notes_on_the_results": {"notes": ["Every transition is moved up by 1.10 eV, which makes the least direct gap 3.94 eV, as in HSE06. The band gap in HSE06 is 3.73 eV, and without phonons nothing is absorbed between the two.", "The transition across r²SCAN's least direct gap, at a point near k = (0.02, 0.11, 0.18), is forbidden or nearly so: its Kane energy 2|p|²/m is under 0.01 eV. The first transition at that point whose mean Kane energy is 1 eV or more lies 0.35 eV higher.", "The polarisations' onsets lie close together: their spread, from where one reaches 1 per μm to where all do, is 0.03 eV.", "Up to 11 eV, the mean ε₂, smoothed by 0.1 eV, has peaks of 5.8 at 6.0 eV, 5.2 at 7.8 eV and 4.9 at 9.9 eV."]}, "run_times": {"this_property": ["HSE06 single point with band energies (15 atoms, 4×4×4 k-mesh, bands at 2 k-points): 29 s on 16 vCPUs (AMD EPYC).", "r²SCAN single point with independent-particle optics (15 atoms, 100 k-points, 133 bands, k·p interpolation between the k-points): 67 s on 4 vCPUs (AMD EPYC).", "r²SCAN single point with independent-particle optics (15 atoms, 100 k-points, 1 k-point for the optics, 54 empty bands): 13 s on 4 vCPUs (AMD EPYC).", "Together these used 13 vCPU-minutes."]}}